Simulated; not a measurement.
{"formula": "K2NiFe(CN)6", "space_group": "Fm-3m", "property": "dielectric response", "method": {"name": "r²SCAN finite displacements for the vibrations and the Born charges, by forces and Berry phases, and HSE06 perturbation theory for the electronic permittivity, at 0 K, in its magnetic order", "program": "dft", "known_error": "In our tests of this method on magnetic insulators in which HSE06 gave a value, most of them with a U, the electronic permittivity was typically 5% from the measured one (12 crystals, whose mean errors reached 10%), and the static one typically 7% (15, many measured at room temperature, whose mean errors reached 21%)."}, "notes": ["Perturbation theory here doesn't take r²SCAN with spin, so the electronic permittivity is HSE06's, on the same structure.", "The indices and the reflectance, at normal incidence, hold well below the gap and above the vibrations, and the polarisability is by Clausius and Mossotti's relation.", "Tensors have x along a and y in the plane of a and b, and a Born tensor is that of the atom at its site's listed position, with a row for each direction of the field.", "The listed frequencies are harmonic, at Γ and transverse, with each degenerate set given once, and a negative one is imaginary. Stability away from Γ wasn't calculated.", "The remaining notes are on the crystal's structure and ground state.", "r²SCAN can choose the wrong magnetic order, or give one to a crystal that really has none."], "caution": "The crystal's structure or ground state is in some doubt; see the notes after the results.", "values": {"static_permittivity": null, "electronic_permittivity": 2.77, "ionic_permittivity": null, "refractive_index": 1.66, "principal_refractive_indices": [1.665, 1.665, 1.665], "birefringence": 0.0, "reflectance_below_the_gap": 0.062, "electronic_polarisability_Å3_per_formula_unit": 23.2, "static_permittivity_tensor": null, "electronic_permittivity_tensor": [[2.77, 0, 0], [0, 2.77, 0], [0, 0, 2.77]], "born_charges_e": [{"site": "K", "mean": 1.22}, {"site": "Ni", "mean": 1.93}, {"site": "Fe", "mean": -2.65}, {"site": "C", "mean": 0.82, "tensor": [[1.98, 0, 0], [0, 0.23, 0], [0, 0, 0.23]]}, {"site": "N", "mean": -1.1, "tensor": [[-2.08, 0, 0], [0, -0.61, 0], [0, 0, -0.61]]}], "infrared_active_frequencies_cm-1": [-46, 230, 270, 481, 621, 2138], "permittivity_that_each_adds": null, "other_optical_frequencies_cm-1": [-71, -21, 188, 261, 349, 478, 495, 519, 534, 2148, 2206], "highest_polar_longitudinal_frequency_cm-1": 2158}, "structure": {"cell": {"a": 10.159}, "sites": [["K", "8c", 0.25, 0.25, 0.25], ["Ni", "4a", 0, 0, 0], ["Fe", "4b", 0.5, 0.5, 0.5], ["C", "24e", 0.3156, 0, 0], ["N", "24e", 0.2007, 0, 0]], "relaxed_in": "r²SCAN", "starting_structure": "a calculated one from the Materials Project"}, "ground_state": {"method": "r²SCAN", "program": "dft", "energy_above_hull_meV_per_atom": 87, "magnetic_order": "ferromagnetic", "kind_of_order_is_decided_in_this_method": false}, "notes_on_the_results": {"notes": ["The static permittivity is too unsure to count as a result. A vibration at Γ is imaginary, at 71i cm⁻¹, so in r²SCAN the crystal would distort, unless zero-point motion or heat holds it. The ions' response holds only at a minimum. Moving the atoms along the vibration at 71i cm⁻¹ would lower the space group to I4/m, R-3 or C2/m, or further, depending on how its components are combined. From the electrons and the real vibrations alone, the static permittivity would be 3.30. That leaves out a polar vibration that came out imaginary or at zero, so a real crystal's value may be far higher for a field along that vibration's dipole.", "The lowest optical vibration's kinetic energy is 75% N and 25% C, and the highest one's 55% C and 45% N.", "The structure's symmetry forbids piezoelectricity.", "For comparison, the crystal was relaxed again and calculated wholly in PBEsol, with a U of 3.5 eV on Fe and 6.2 eV on Ni. Its volume there is 1.2% larger. Its gap on the k-mesh is then 4.01 eV. That gives a mean electronic permittivity of 2.90 and no firm static one, with the lowest vibration at 67i cm⁻¹. That relaxation, and any run in PBEsol with phonons or Berry phases, count in this record's times, but not in its values.", "The remaining notes are on the crystal's structure and ground state.", "The magnetic order is undecided, since the lowest states are too close to rank with confidence. The spins lie 7.2 Å or more apart and hardly couple, so they would be paramagnetic at all but the lowest temperatures.", "The gap depends on the order: in r²SCAN and on the same k-points, another state, with opposed spins and no net moment, has a gap that is 0.09 eV wider.", "Without a U, the gap in r²SCAN of a compound with moments on an open d shell can be several times too narrow."]}, "run_times": {"this_property": ["r²SCAN finite-difference Γ-point phonons with their ground state (16 atoms, 4×4×4 k-mesh, spin-polarised): 63 s on 16 vCPUs (AMD EPYC).", "r²SCAN single point with Berry-phase polarisation, 10 runs (16 atoms, 4×4×4 k-mesh, spin-polarised): 15 to 35 s each on 4 vCPUs (AMD EPYC), summing to 4.4 min.", "HSE06 single point (16 atoms, 2×2×2 k-mesh, spin-polarised): 14 s on 16 vCPUs (AMD EPYC).", "HSE06 DFPT permittivity and Born charges with their ground state (16 atoms, 2×2×2 k-mesh, further k-points of its own for the field's response, spin-polarised): 70 s on 16 vCPUs (AMD EPYC).", "PBEsol+U single point (16 atoms, 4×4×4 k-mesh, spin-polarised): 13 s on 4 vCPUs (AMD EPYC).", "PBEsol+U relaxation (16 atoms, 4×4×4 k-mesh, spin-polarised, 6 steps): 17 s on 4 vCPUs (AMD EPYC).", "PBEsol+U relaxation (16 atoms, 5×5×5 k-mesh, spin-polarised, 2 steps): 6 s on 16 vCPUs (AMD EPYC).", "PBEsol+U single point with band energies, 2 runs (16 atoms, 5×5×5 k-mesh, spin-polarised): 10 s (bands at 3 k-points) and 12 s (bands at 22 k-points) on 4 vCPUs (AMD EPYC).", "PBEsol+U DFPT Γ-point phonons, permittivity and Born charges with their ground state (16 atoms, 4×4×4 k-mesh, further k-points of its own for the field's response, spin-polarised): 51 s on 16 vCPUs (AMD EPYC).", "Together these used 75 vCPU-minutes."]}}